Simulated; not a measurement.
{"formula": "Ti2RhIrSb2", "space_group": "Pm", "property": "orbital make-up of the electronic states", "method": {"name": "r²SCAN, with Löwdin's projections of the states", "program": "our DFT code", "known_error": "In our tests on 61 crystals, our DFT code and VASP agreed within 0.05 eV on a centre and 1 point on a share nine times in ten, but another choice of orbitals often changes a share by 10 to 60% of itself, and typically moves a centre by 0.1 eV, or by 0.3 for an early metal's d and 0.7 for a metal's p."}, "notes": ["Our DFT code projects the states on free atoms' orbitals, made orthogonal by Löwdin's method, and our own script averages over energy, so counts and shares are approximate.", "A shell's centre is the mean energy of the middle 80% of its filled states, over all its element's atoms, and its marks are the means around their 10% and 90% points. Its count includes its share of the bonds, so a formally empty shell has one too.", "Energies are from the valence-band top, and states are counted down to −12 eV, or −17 for Ti 3d, Sb 5s and Sb 5p. A shell may have gaps between its marks, so its centre is a mean and needn't be a level. Weight in a distant band can pull a mark far out, and the centre too.", "The shares of the highest filled and the lowest empty state are means over any states that are degenerate with them. Those within 0.3 eV can differ, since a flatter band nearby can outweigh that state.", "The rest of the states lies in shells that aren't named, such as most elements' outer s, or in no orbital, as between the atoms. Most metals' empty p shells aren't projected on, so their neighbours' counts and shares take in part of that weight.", "These states are calculated without spin–orbit coupling, which would split Ir 5d and Sb 5p."], "caution": "The crystal's structure or ground state is in some doubt; see the notes after the results.", "values": {"filled_shells": {"Ti 3d": {"electrons_per_atom": 2.8, "centre_eV": -1.73, "lower_mark_eV": -4.8, "upper_mark_eV": -0.3}, "Rh 4d": {"electrons_per_atom": 8.4, "centre_eV": -2.92, "lower_mark_eV": -4.6, "upper_mark_eV": -1.4}, "Ir 5d": {"electrons_per_atom": 8.1, "centre_eV": -3.1, "lower_mark_eV": -4.9, "upper_mark_eV": -1.4}, "Sb 5s": {"electrons_per_atom": 1.5, "centre_eV": -10.1, "lower_mark_eV": -10.9, "upper_mark_eV": -5.9}, "Sb 5p": {"electrons_per_atom": 3.6, "centre_eV": -3.58, "lower_mark_eV": -5.6, "upper_mark_eV": -0.7}}, "shares_within_0.3_eV_of_the_valence_band_top_percent": {"Ti 3d": 76, "Sb 5p": 12, "Ir 5d": 3, "Rh 4d": 3, "the rest": 6}, "shares_within_0.3_eV_of_the_conduction_band_bottom_percent": {"Ti 3d": 89, "Sb 5p": 4, "Rh 4d": 3, "Ir 5d": 1, "Sb 5s": 1, "the rest": 3}, "shares_of_the_highest_filled_state_percent": {"Ti 3d": 88, "Sb 5p": 5, "the rest": 7}, "shares_of_the_lowest_empty_state_percent": {"Ti 3d": 98, "the rest": 2}}, "structure": {"cell": {"a": 7.498, "b": 4.329, "c": 14.353, "beta": 100.02}, "sites": [["Ti", "1a", 0, 0, 0], ["Ti", "1a", 0.2494, 0, 0.7491], ["Ti", "1a", 0.4991, 0, 0.4988], ["Ti", "1a", 0.7495, 0, 0.2492], ["Ti", "1b", 0.001, 0.5, 0.4997], ["Ti", "1b", 0.2507, 0.5, 0.2496], ["Ti", "1b", 0.5008, 0.5, 0.0001], ["Ti", "1b", 0.7509, 0.5, 0.7496], ["Rh", "1a", 0.0626, 0, 0.1875], ["Rh", "1a", 0.5629, 0, 0.6869], ["Rh", "1a", 0.8127, 0, 0.4366], ["Rh", "1b", 0.5631, 0.5, 0.1875], ["Ir", "1a", 0.3126, 0, 0.9371], ["Ir", "1b", 0.0624, 0.5, 0.6869], ["Ir", "1b", 0.3123, 0.5, 0.4367], ["Ir", "1b", 0.8128, 0.5, 0.937], ["Sb", "1a", 0.1226, 0, 0.3737], ["Sb", "1a", 0.3754, 0, 0.1258], ["Sb", "1a", 0.6246, 0, 0.8735], ["Sb", "1a", 0.8725, 0, 0.6232], ["Sb", "1b", 0.1256, 0.5, 0.8747], ["Sb", "1b", 0.3777, 0.5, 0.6251], ["Sb", "1b", 0.6274, 0.5, 0.3744], ["Sb", "1b", 0.8758, 0.5, 0.1258]], "relaxed_in": "r²SCAN", "starting_structure": "a calculated one from the Open Quantum Materials Database"}, "ground_state": {"method": "r²SCAN", "program": "our DFT code", "energy_above_hull_meV_per_atom": 0, "magnetic_order": "none"}, "notes_on_the_results": {"notes": ["The remaining notes are on the crystal's structure and ground state.", "Without spin–orbit coupling, a narrow gap in r²SCAN of a compound of Sb, Te, Hg or Tl can be too wide as well as too narrow."]}, "run_times": {"this_property": ["Our DFT code, r²SCAN single point with density of states (24 atoms, 72 k-points, 416-point k-mesh for the density of states): 3.3 min on 16 vCPUs (AMD EPYC)."]}}